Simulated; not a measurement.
{"formula": "La2Ru3IrGe4", "space_group": "P-4m2", "property": "optical response and colour of a metal", "method": {"name": "r²SCAN", "program": "dft", "known_error": "In our tests on 21 metals, its reflectance near 633 nm missed the measured one by 4 percentage points in the median, but by 19 to 28 in copper, TiN and AuAl₂, and in an earlier test by 38 in VN."}, "notes": ["The spectrum is that of independent particles, without local fields or spin–orbit coupling. The free electrons' damping isn't calculated, but taken as 0.1 eV. The transitions between bands are smeared by 0.1 eV, and their lifetimes, which would smooth peaks and dips, are left out.", "A reflectance is a flat surface's at normal incidence, and the colour is that of its mirror reflection in daylight. They and ε are means over polarisations. The film is free-standing and has that mean ε, and the sunlight is AM1.5G. The sphere is far smaller than the wavelength, and a value for a range is a mean over photon energy.", "r²SCAN misplaces the f levels of La, so the transitions from or to them are unreliable.", "The lowest plasmon is taken as the first energy at which ε₁ rises through zero with an ε₂ under 2, or under 5 if that zero is sharp. The strongest peak of energy loss can lie far higher. Over 8 eV ε₁ often grazes zero, so the plasmon can be many eV wide, and another zero could have counted. Its energy hasn't been tested against measurement."], "structure": {"cell": {"a": 4.281, "c": 10.26}, "sites": [["La", "2g", 0, 0.5, 0.2465], ["Ru", "1a", 0, 0, 0], ["Ru", "1b", 0.5, 0.5, 0], ["Ru", "1c", 0.5, 0.5, 0.5], ["Ir", "1d", 0, 0, 0.5], ["Ge", "2g", 0, 0.5, 0.6179], ["Ge", "2g", 0, 0.5, 0.8873]], "relaxed_in": "r²SCAN", "starting_structure": "a guess, made by putting other elements into another crystal's structure, and relaxing or resizing it with learned potentials"}, "values": {"unscreened_plasma_energy_of_free_electrons_eV": 3.68, "least_unscreened_plasma_energy_over_polarisations_eV": 2.95, "polarisation_of_plasmon_and_onset": "along c", "lowest_plasmon_eV": 14.61, "interband_onset_eV": null, "reflectance_percent": {"450 nm": 40, "550 nm": 47, "633 nm": 45, "650 nm": 45}, "permittivity_at_633_nm": {"ε1": 7.6, "ε2": 15}, "interband_ε2": {"0.5 eV": 28, "0.75 eV": 27, "1 eV": 19, "1.25 eV": 14, "1.5 eV": 14, "2 eV": 15, "3 eV": 12, "5 eV": 10}, "colour_CIELAB": {"L*": 73, "a*": -3, "b*": 6, "C*": 6}, "sunlight_absorbed_by_an_opaque_piece_percent": 51, "daylight_through_a_10_nm_film_percent": 27, "width_of_hyperbolic_range_eV": 0.0, "absorption_of_a_small_sphere_in_water_um2_per_um3": {"400 to 700 nm": 15, "700 to 1350 nm": 7.1}, "mean_interband_ε2_from_800_to_2500_nm": 20}, "ground_state": {"method": "r²SCAN", "program": "dft", "energy_above_hull_meV_per_atom": 0, "magnetic_order": "none"}, "notes_on_the_results": {"notes": ["The free electrons' plasma energy is 3.68 eV (3.0 across c and 4.8 along c). The plasmon is given for light polarised along c, where the crystal conducts best. That polarisation's ε₁ first rises through zero at 1.54 eV, but with an ε₂ of 11 that is too damped to count as a plasmon. The lowest zero that is sharp, or has little loss, is the plasmon at 14.61 eV.", "Up to 8 eV, the mean ε₂ of the transitions between bands has local peaks of 18 at 2.2 eV and 12 at 4.4 eV. For light polarised along c, the ε₂ of the transitions between bands is already over 1 at 0.3 eV, the lowest energy that is looked at, so no onset is given. A clear window, in which it stays under 1 just above the plasmon, is looked for only where the plasmon lies under 5 eV.", "At 633 nm, depending on the polarisation, it reflects 47% across c and 40% along c, a contrast of 6 points by the unrounded values.", "The absorption of a small sphere of it in water has no strong, clear peak between 0.5 and 5 eV, but rises to 44 μm² per μm³ by 5 eV. The sphere's plasmon needs ε₁ near −3.5 and a small ε₂.", "From 5.12 eV to 6.16 eV, ε₁ is negative for one polarisation and positive for another, and that is the widest of several such stretches. But to count as hyperbolic it has to be larger in size than ε₂ in both, and no such range is 0.05 eV wide. Within that stretch it comes nearest at 5.24 eV, where ε is 1.2 + 8.5i across c and −1.7 + 12i along c."]}, "run_times": {"this_property": ["r²SCAN single point with independent-particle optics (10 atoms, 294 k-points, 147-point k-mesh for the optics, 173 bands, k·p interpolation between the k-points): 1.9 min on 4 vCPUs (AMD EPYC)."]}}